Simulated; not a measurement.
{"formula": "La4Ga2N", "space_group": "I4/mmm", "property": "relaxed structure and formation energy", "method": {"name": "r²SCAN", "program": "dft", "known_error": "On alloys and other crystals with few anions or none in our tests, it missed measured formation enthalpies by 0.05 eV per atom and volumes by 1.5% on average. Its competing phases and elements may have used any of our builds. Put on one zero, their energies agreed within 0.13 meV per atom in nine of ten, but about one magnetic run in fifty ended in another state."}, "notes": ["A learned potential took the relaxation's first steps, and DFT finished it. No distortion of lower symmetry was looked for, except any that an order of spins or orbitals brings, so the crystal may be unstable against one.", "The hull is built from a list of measured and predicted phases of these elements, in the same method. Most of those were relaxed by a learned potential and then loosely by DFT, which in a few left the potential's cell as it was.", "The states at the Fermi level are averaged over about 0.1 eV.", "A label such as La1 counts that element's sites, in the structure's order.", "The formation energy is relative to double hcp La, α-Ga and N₂ molecules.", "Our list of phases has no other structure of this formula, so none was compared."], "structure": {"cell": {"a": 5.008, "c": 15.724}, "sites": [["La", "4c", 0, 0.5, 0], ["La", "4e", 0, 0, 0.1724], ["Ga", "4e", 0, 0, 0.3683], ["N", "2a", 0, 0, 0]], "relaxed_in": "r²SCAN", "before_relaxation": {"source": "a calculated one from the Alexandria database", "space_group": "I4/mmm", "cell": {"a": 5.061, "c": 15.378}, "sites": [["La", "4c", 0, 0.5, 0], ["La", "4e", 0, 0, 0.1705], ["Ga", "4e", 0, 0, 0.3712], ["N", "2a", 0, 0, 0]]}}, "values": {"formation_energy_eV_per_atom": -0.798, "energy_above_hull_meV_per_atom": 81, "cohesive_energy_eV_per_atom": 4.54, "band_gap_eV": 0.0, "states_at_fermi_level_per_eV_per_atom": 0.6, "unenhanced_sommerfeld_coefficient_mJ_per_K2_per_mol_of_atoms": 1.42, "density_g_per_cm3": 5.97, "volume_Å3_per_atom": 28.17, "magnetic_order": "none", "dimensions_of_bonding": 3, "is_polar": false, "nearest_neighbours_Å": {"La–N": 2.5, "La–Ga": 3.08}, "neighbours": {"La1": "2 N at 2.50 Å (180° apart), 4 Ga at 3.25 Å and 8 La (4 at 3.54 and 4 at 3.69 Å)", "La2": "1 N at 2.71 Å, 5 Ga (1 at 3.08 and 4 at 3.60 Å) and 4 La at 3.69 Å", "Ga": "9 La (1 at 3.08, 4 at 3.25 and 4 at 3.60 Å)", "N": "6 La (4 at 2.50 and 2 at 2.71 Å) [NLa₆ octahedron]"}, "lowest_mixture_of_other_formulas": [{"formula": "La3GaN", "space_group": "Pm-3m", "share_of_atoms": 0.714, "formation_energy_eV_per_atom": -0.955, "structure_is_by_analogy": true}, {"formula": "LaGa", "space_group": "Cmcm", "share_of_atoms": 0.286, "formation_energy_eV_per_atom": -0.69, "structure_is_from": "the Materials Project"}], "energy_above_that_mixture_meV_per_atom": 81}, "notes_on_the_results": {"notes": ["No lower state came from starting with parallel or opposed spins."]}, "run_times": {"relaxation_and_ground_state": ["The learned potential PET-MAD, first guess at the structure, which DFT may not use (7 atoms): 13 s on 4 vCPUs (Intel Xeon).", "r²SCAN single point, 11 runs: from 4 s (7 atoms, 147 k-points, light settings) to 18 s (7 atoms, 75 k-points, spin-polarised) on 4 vCPUs, summing to 1.8 min.", "r²SCAN single point, 2 runs (14 atoms, 128 k-points, spin-polarised, light settings): 16 s each on 16 vCPUs.", "r²SCAN relaxation, 2 runs (7 atoms): 15 s (200 k-points, 9 steps) and 20 s (243 k-points, 3 steps) on 4 vCPUs (AMD EPYC).", "r²SCAN single point with band energies (7 atoms, 243 k-points, bands at 127 k-points): 37 s on 4 vCPUs (AMD EPYC).", "Together these used 21 vCPU-minutes."]}}